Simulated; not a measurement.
{"material": "amorphous AlPO₄ on GaN", "family": "amorphous insulators on GaN and silicon carbide", "design": {"channel": "GaN", "host": "Al", "guest": "P", "share": 0.5, "nitrogen": 0}, "what": "one periodic stack of amorphous AlPO₄ and GaN(0001), with two interfaces", "formula": "Al20Ga120H18N120O89P20", "method": "Quenched from the melt with the learned potential PET-MAD, and partly relaxed in r²SCAN with the channel's inner planes held. The barriers use this stack's line-up, HSE06 edges for the channel, and dielectric-dependent PBE0 edges for the vibrating glass. The channel is two mirrored halves, whose backs are capped with hydrogen and face each other across a gap.", "check_against_measurements": {"summary": "Barriers for holes were compared with 18 photoemission values from three groups, mostly of simple oxides on GaN. A change of insulator within one group's values was 0.63 eV off, against 1.03 eV for predicting no change, but among the metal oxides alone it was hardly better than predicting no change. Barriers for electrons failed the same check (1.6 eV off, no better than no change), and oxynitrides, the interface's own dipole and the other properties are unchecked.", "properties": {"barrier for holes": {"bar": "missed, with an error in a change of 0.63 eV, where 0.5 was allowed and predicting no change gives 1.03", "least_change_taken_as_resolved": "0.65 eV"}}, "failed": {"barrier for electrons": "an error in a change of 1.63 eV, against a bar of 0.50 and 1.60 for predicting no change"}}, "known_limit": "Against 12 measured cases on GaN and SiC, ten of this method's conduction edges were within about 0.8 eV, as often high as low. MgO's was about 3 eV too low, and that of an oxide of Al and Ti 1.5 eV too high. So a change in the barrier for electrons between insulators was no better than predicting none.", "caveats": ["By our own rule, a cell is partly crystallised if its cations' strongest Bragg peak is over half a perfect crystal's. Glassy ones have 0.15 to 0.4 of it, and some lie between.", "The hybrid's gaps of these glasses can miss those of real films by about 2 eV either way. Silica's is 9.9 eV against a measured 8.9 (Afanas'ev and Stesmans, 2000), and MgO's barriers on GaN are 2.3 eV for holes and 0.1 for electrons, against a measured 1.2 and 2.8 (Supardan and colleagues, 2019)."], "against_photoemission": "This very pair wasn't compared. In the check's Al₂O₃ on GaN, the insulator's conduction edge over the channel's valence edge is 0.13 eV above the median of 3 series of measurements (whose values span 0.8 eV), and the barrier for holes is within 0.1 eV of the median of 2 series of measurements (whose values span 0.8 eV). In the check's Al₀.₆₄Ti₀.₃₆O₁.₆₈ on GaN, the insulator's conduction edge over the channel's valence edge is 1.55 eV above one group's measured value, and the barrier for holes is 0.66 eV above one group's measured value. This design may miss by another amount.", "quench_ps": 13.8, "partly_crystallised": false, "strongest_bragg_peak_of_the_cations": 0.324, "barriers_ev": {"electrons": 4.687, "holes": 1.226}, "r2scan_gap_at_one_k_point_ev": 1.257, "largest_force_left_ev_angstrom": 0.187, "structure_from_learned_potential": {"lattice_angstrom": [[9.567, 5.524, 0.0], [-9.567, 5.524, 0.0], [0.0, 0.0, 49.171]], "sites_fractional": [["Ga", 0.9757, 0.482, 0.571], ["Ga", 0.165, 0.8291, 0.5708], ["Ga", 0.0067, 0.0012, 0.5709], ["Ga", 0.1739, 0.3357, 0.5686], ["Ga", 0.3337, 0.6712, 0.5688], ["Ga", 0.334, 0.1644, 0.5688], ["Ga", 0.4995, 0.4975, 0.5706], ["Ga", 0.6625, 0.8332, 0.5682], ["Ga", 0.5008, 0.9996, 0.5689], ["Ga", 0.6783, 0.3356, 0.5704], ["Ga", 0.8272, 0.6678, 0.572], ["Ga", 0.8351, 0.1606, 0.5717], ["N", 0.1542, 0.655, 0.5597], ["N", 0.3322, 0.9944, 0.5567], ["N", 0.1685, 0.1668, 0.5562], ["N", 0.3387, 0.5065, 0.5569], ["N", 0.499, 0.8351, 0.5548], ["N", 0.5048, 0.3311, 0.5586], ["N", 0.664, 0.6661, 0.5575], ["N", 0.8372, 0.9967, 0.558], ["N", 0.6697, 0.1646, 0.5573], ["N", 0.8311, 0.5087, 0.5563], ["N", 0.9967, 0.8297, 0.5585], ["N", 0.0013, 0.3306, 0.5588], ["Ga", 0.1644, 0.6651, 0.5185], ["Ga", 0.3333, 0.9988, 0.5174], ["Ga", 0.1665, 0.166, 0.5171], ["Ga", 0.3349, 0.5016, 0.5174], ["Ga", 0.5, 0.8339, 0.5164], ["Ga", 0.5011, 0.3331, 0.5181], ["Ga", 0.6668, 0.6664, 0.5178], ["Ga", 0.8344, 0.9999, 0.518], ["Ga", 0.667, 0.1662, 0.5178], ["Ga", 0.8333, 0.5018, 0.5172], ["Ga", 0.9989, 0.8324, 0.5184], ["Ga", 0.0, 0.333, 0.5181], ["N", 0.0, 0.5, 0.5048], ["N", 0.1667, 0.8333, 0.5048], ["N", 0.0, 0.0, 0.5048], ["N", 0.1667, 0.3333, 0.5048], ["N", 0.3333, 0.6667, 0.5048], ["N", 0.3333, 0.1667, 0.5048], ["N", 0.5, 0.5, 0.5048], ["N", 0.6667, 0.8333, 0.5048], ["N", 0.5, 0.0, 0.5048], ["N", 0.6667, 0.3333, 0.5048], ["N", 0.8333, 0.6667, 0.5048], ["N", 0.8333, 0.1667, 0.5048], ["Ga", 0.0, 0.5, 0.465], ["Ga", 0.1667, 0.8333, 0.465], ["Ga", 0.0, 0.0, 0.465], ["Ga", 0.1667, 0.3333, 0.465], ["Ga", 0.3333, 0.6667, 0.465], ["Ga", 0.3333, 0.1667, 0.465], ["Ga", 0.5, 0.5, 0.465], ["Ga", 0.6667, 0.8333, 0.465], ["Ga", 0.5, 0.0, 0.465], ["Ga", 0.6667, 0.3333, 0.465], ["Ga", 0.8333, 0.6667, 0.465], ["Ga", 0.8333, 0.1667, 0.465], ["N", 0.1667, 0.6667, 0.452], ["N", 0.3333, 1.0, 0.452], ["N", 0.1667, 0.1667, 0.452], ["N", 0.3333, 0.5, 0.452], ["N", 0.5, 0.8333, 0.452], ["N", 0.5, 0.3333, 0.452], ["N", 0.6667, 0.6667, 0.452], ["N", 0.8333, 1.0, 0.452], ["N", 0.6667, 0.1667, 0.452], ["N", 0.8333, 0.5, 0.452], ["N", 0.0, 0.8333, 0.452], ["N", 1.0, 0.3333, 0.452], ["Ga", 0.1667, 0.6667, 0.4122], ["Ga", 0.3333, 1.0, 0.4122], ["Ga", 0.1667, 0.1667, 0.4122], ["Ga", 0.3333, 0.5, 0.4122], ["Ga", 0.5, 0.8333, 0.4122], ["Ga", 0.5, 0.3333, 0.4122], ["Ga", 0.6667, 0.6667, 0.4122], ["Ga", 0.8333, 1.0, 0.4122], ["Ga", 0.6667, 0.1667, 0.4122], ["Ga", 0.8333, 0.5, 0.4122], ["Ga", 0.0, 0.8333, 0.4122], ["Ga", 1.0, 0.3333, 0.4122], ["N", 0.0, 0.5, 0.3991], ["N", 0.1667, 0.8333, 0.3991], ["N", 0.0, 0.0, 0.3991], ["N", 0.1667, 0.3333, 0.3991], ["N", 0.3333, 0.6667, 0.3991], ["N", 0.3333, 0.1667, 0.3991], ["N", 0.5, 0.5, 0.3991], ["N", 0.6667, 0.8333, 0.3991], ["N", 0.5, 0.0, 0.3991], ["N", 0.6667, 0.3333, 0.3991], ["N", 0.8333, 0.6667, 0.3991], ["N", 0.8333, 0.1667, 0.3991], ["Ga", 0.0, 0.5, 0.3593], ["Ga", 0.1667, 0.8333, 0.3593], ["Ga", 0.0, 0.0, 0.3593], ["Ga", 0.1667, 0.3333, 0.3593], ["Ga", 0.3333, 0.6667, 0.3593], ["Ga", 0.3333, 0.1667, 0.3593], ["Ga", 0.5, 0.5, 0.3593], ["Ga", 0.6667, 0.8333, 0.3593], ["Ga", 0.5, 0.0, 0.3593], ["Ga", 0.6667, 0.3333, 0.3593], ["Ga", 0.8333, 0.6667, 0.3593], ["Ga", 0.8333, 0.1667, 0.3593], ["N", 0.1667, 0.6667, 0.3463], ["N", 0.3333, 1.0, 0.3463], ["N", 0.1667, 0.1667, 0.3463], ["N", 0.3333, 0.5, 0.3463], ["N", 0.5, 0.8333, 0.3463], ["N", 0.5, 0.3333, 0.3463], ["N", 0.6667, 0.6667, 0.3463], ["N", 0.8333, 1.0, 0.3463], ["N", 0.6667, 0.1667, 0.3463], ["N", 0.8333, 0.5, 0.3463], ["N", 0.0, 0.8333, 0.3463], ["N", 1.0, 0.3333, 0.3463], ["H", 0.3333, 1.0, 0.3256], ["H", 0.1667, 0.1667, 0.3256], ["H", 0.3333, 0.5, 0.3256], ["H", 0.5, 0.8333, 0.3256], ["H", 0.6667, 0.6667, 0.3256], ["H", 0.6667, 0.1667, 0.3256], ["H", 0.8333, 0.5, 0.3256], ["H", 0.0, 0.8333, 0.3256], ["H", 1.0, 0.3333, 0.3256], ["Ga", 0.0015, 0.5013, 0.9998], ["Ga", 0.1759, 0.8339, 0.9994], ["Ga", 0.0027, 0.9991, 0.0024], ["Ga", 0.171, 0.3365, 0.0038], ["Ga", 0.3334, 0.6671, 0.001], ["Ga", 0.3348, 0.1662, 0.9994], ["Ga", 0.5095, 0.5058, 0.9988], ["Ga", 0.6673, 0.836, 0.9989], ["Ga", 0.5105, 0.0085, 0.9974], ["Ga", 0.6693, 0.3395, 0.0007], ["Ga", 0.8348, 0.6703, 0.9992], ["Ga", 0.8405, 0.1703, 0.0012], ["N", 0.1689, 0.667, 0.0137], ["N", 0.3413, 0.0006, 0.0124], ["N", 0.1691, 0.1667, 0.0138], ["N", 0.341, 0.5036, 0.0134], ["N", 0.4999, 0.8384, 0.0122], ["N", 0.5001, 0.3358, 0.0128], ["N", 0.6717, 0.6725, 0.0135], ["N", 0.8344, 0.0, 0.0133], ["N", 0.6733, 0.1726, 0.0123], ["N", 0.8368, 0.5055, 0.0127], ["N", 0.0074, 0.8336, 0.0121], ["N", 0.0016, 0.3351, 0.0147], ["Ga", 0.1669, 0.6667, 0.0529], ["Ga", 0.3348, 0.9997, 0.0522], ["Ga", 0.1676, 0.1664, 0.0533], ["Ga", 0.3356, 0.5012, 0.053], ["Ga", 0.5001, 0.8347, 0.0522], ["Ga", 0.4995, 0.334, 0.0525], ["Ga", 0.6673, 0.6674, 0.0526], ["Ga", 0.8327, 0.9994, 0.053], ["Ga", 0.667, 0.1671, 0.0526], ["Ga", 0.8342, 0.5011, 0.0525], ["Ga", 0.0011, 0.8324, 0.0525], ["Ga", 0.9996, 0.3337, 0.0536], ["N", 0.0, 0.5, 0.0658], ["N", 0.1667, 0.8333, 0.0658], ["N", 0.0, 0.0, 0.0658], ["N", 0.1667, 0.3333, 0.0658], ["N", 0.3333, 0.6667, 0.0658], ["N", 0.3333, 0.1667, 0.0658], ["N", 0.5, 0.5, 0.0658], ["N", 0.6667, 0.8333, 0.0658], ["N", 0.5, 0.0, 0.0658], ["N", 0.6667, 0.3333, 0.0658], ["N", 0.8333, 0.6667, 0.0658], ["N", 0.8333, 0.1667, 0.0658], ["Ga", 0.0, 0.5, 0.1056], ["Ga", 0.1667, 0.8333, 0.1056], ["Ga", 0.0, 0.0, 0.1056], ["Ga", 0.1667, 0.3333, 0.1056], ["Ga", 0.3333, 0.6667, 0.1056], ["Ga", 0.3333, 0.1667, 0.1056], ["Ga", 0.5, 0.5, 0.1056], ["Ga", 0.6667, 0.8333, 0.1056], ["Ga", 0.5, 0.0, 0.1056], ["Ga", 0.6667, 0.3333, 0.1056], ["Ga", 0.8333, 0.6667, 0.1056], ["Ga", 0.8333, 0.1667, 0.1056], ["N", 0.1667, 0.6667, 0.1187], ["N", 0.3333, 1.0, 0.1187], ["N", 0.1667, 0.1667, 0.1187], ["N", 0.3333, 0.5, 0.1187], ["N", 0.5, 0.8333, 0.1187], ["N", 0.5, 0.3333, 0.1187], ["N", 0.6667, 0.6667, 0.1187], ["N", 0.8333, 1.0, 0.1187], ["N", 0.6667, 0.1667, 0.1187], ["N", 0.8333, 0.5, 0.1187], ["N", 0.0, 0.8333, 0.1187], ["N", 1.0, 0.3333, 0.1187], ["Ga", 0.1667, 0.6667, 0.1585], ["Ga", 0.3333, 1.0, 0.1585], ["Ga", 0.1667, 0.1667, 0.1585], ["Ga", 0.3333, 0.5, 0.1585], ["Ga", 0.5, 0.8333, 0.1585], ["Ga", 0.5, 0.3333, 0.1585], ["Ga", 0.6667, 0.6667, 0.1585], ["Ga", 0.8333, 1.0, 0.1585], ["Ga", 0.6667, 0.1667, 0.1585], ["Ga", 0.8333, 0.5, 0.1585], ["Ga", 0.0, 0.8333, 0.1585], ["Ga", 1.0, 0.3333, 0.1585], ["N", 0.0, 0.5, 0.1715], ["N", 0.1667, 0.8333, 0.1715], ["N", 0.0, 0.0, 0.1715], ["N", 0.1667, 0.3333, 0.1715], ["N", 0.3333, 0.6667, 0.1715], ["N", 0.3333, 0.1667, 0.1715], ["N", 0.5, 0.5, 0.1715], ["N", 0.6667, 0.8333, 0.1715], ["N", 0.5, 0.0, 0.1715], ["N", 0.6667, 0.3333, 0.1715], ["N", 0.8333, 0.6667, 0.1715], ["N", 0.8333, 0.1667, 0.1715], ["Ga", 0.0, 0.5, 0.2113], ["Ga", 0.1667, 0.8333, 0.2113], ["Ga", 0.0, 0.0, 0.2113], ["Ga", 0.1667, 0.3333, 0.2113], ["Ga", 0.3333, 0.6667, 0.2113], ["Ga", 0.3333, 0.1667, 0.2113], ["Ga", 0.5, 0.5, 0.2113], ["Ga", 0.6667, 0.8333, 0.2113], ["Ga", 0.5, 0.0, 0.2113], ["Ga", 0.6667, 0.3333, 0.2113], ["Ga", 0.8333, 0.6667, 0.2113], ["Ga", 0.8333, 0.1667, 0.2113], ["N", 0.1667, 0.6667, 0.2243], ["N", 0.3333, 1.0, 0.2243], ["N", 0.1667, 0.1667, 0.2243], ["N", 0.3333, 0.5, 0.2243], ["N", 0.5, 0.8333, 0.2243], ["N", 0.5, 0.3333, 0.2243], ["N", 0.6667, 0.6667, 0.2243], ["N", 0.8333, 1.0, 0.2243], ["N", 0.6667, 0.1667, 0.2243], ["N", 0.8333, 0.5, 0.2243], ["N", 0.0, 0.8333, 0.2243], ["N", 1.0, 0.3333, 0.2243], ["H", 0.3333, 1.0, 0.245], ["H", 0.1667, 0.1667, 0.245], ["H", 0.3333, 0.5, 0.245], ["H", 0.5, 0.8333, 0.245], ["H", 0.6667, 0.6667, 0.245], ["H", 0.6667, 0.1667, 0.245], ["H", 0.8333, 0.5, 0.245], ["H", 0.0, 0.8333, 0.245], ["H", 1.0, 0.3333, 0.245], ["O", 0.1941, 0.8022, 0.9623], ["O", 0.97, 0.1752, 0.7024], ["O", 0.6927, 0.7745, 0.8674], ["O", 0.4723, 0.8242, 0.8864], ["O", 0.5351, 0.996, 0.6072], ["Al", 0.8565, 0.8601, 0.8826], ["O", 0.6617, 0.3826, 0.9648], ["O", 0.2877, 0.3053, 0.6498], ["O", 0.2712, 0.3884, 0.8247], ["Al", 0.2821, 0.1699, 0.6682], ["O", 0.6232, 0.663, 0.6465], ["O", 0.4762, 0.557, 0.8619], ["O", 0.6006, 0.2273, 0.6394], ["P", 0.6057, 0.3221, 0.6619], ["O", 0.009, 0.3135, 0.7445], ["O", 0.9072, 0.9206, 0.7017], ["Al", 0.618, 0.1, 0.843], ["O", 0.5401, 0.5556, 0.9622], ["O", 0.9415, 0.6592, 0.7699], ["O", 0.7003, 0.1904, 0.7194], ["O", 0.9108, 0.0366, 0.8785], ["O", 0.1696, 0.4417, 0.9178], ["O", 0.3364, 0.9501, 0.923], ["Al", 0.0197, 0.1687, 0.9533], ["O", 0.7768, 0.1436, 0.8586], ["P", 0.0426, 0.7633, 0.7902], ["O", 0.8687, 0.9352, 0.8189], ["Al", 0.4242, 0.1028, 0.9424], ["O", 0.5224, 0.2546, 0.9232], ["O", 0.3366, 0.5401, 0.6368], ["O", 0.9466, 0.0587, 0.7722], ["O", 0.7219, 0.3707, 0.6837], ["O", 0.8451, 0.421, 0.7938], ["P", 0.9247, 0.6761, 0.85], ["O", 0.7685, 0.1697, 0.7832], ["O", 0.4172, 0.6074, 0.6915], ["O", 0.6625, 0.4693, 0.6478], ["O", 0.0588, 0.0146, 0.6077], ["O", 0.9964, 0.0067, 0.9639], ["Al", 0.7841, 0.4891, 0.7654], ["O", 0.3218, 0.1262, 0.6053], ["O", 0.5572, 0.0714, 0.959], ["O", 0.3191, 0.1295, 0.9639], ["O", 0.0757, 0.1816, 0.92], ["O", 0.9999, 0.6075, 0.8629], ["P", 0.433, 0.9051, 0.8657], ["O", 0.3586, 0.7421, 0.6038], ["Al", 0.6885, 0.6389, 0.9358], ["Al", 0.9371, 0.2103, 0.7744], ["Al", 0.4697, 0.6612, 0.6581], ["O", 0.9613, 0.7084, 0.8196], ["O", 0.8017, 0.4561, 0.7302], ["Al", 0.1664, 0.6658, 0.8777], ["O", 0.9807, 0.0712, 0.6588], ["O", 0.2089, 0.0174, 0.6481], ["P", 0.6457, 0.6655, 0.7796], ["O", 0.9745, 0.2807, 0.8882], ["Al", 0.2943, 0.4599, 0.8568], ["O", 0.7094, 0.505, 0.9205], ["Al", 0.4923, 0.6799, 0.9505], ["P", 0.7771, 0.3368, 0.7117], ["P", 0.5024, 0.8471, 0.6162], ["Al", 0.7501, 0.2277, 0.6253], ["P", 0.0231, 0.321, 0.714], ["O", 0.3241, 0.6304, 0.9623], ["O", 0.9636, 0.8116, 0.8654], ["Al", 0.3481, 0.583, 0.7648], ["O", 0.5081, 0.9146, 0.8383], ["P", 0.1949, 0.8265, 0.9313], ["O", 0.8325, 0.707, 0.9623], ["Al", 0.7214, 0.1384, 0.9403], ["P", 0.0014, 0.0549, 0.6895], ["P", 0.906, 0.9324, 0.7904], ["P", 0.8455, 0.1264, 0.8834], ["P", 0.2797, 0.5913, 0.7037], ["O", 0.9373, 0.3843, 0.7019], ["O", 0.0829, 0.8656, 0.9253], ["O", 0.3002, 0.6218, 0.7341], ["O", 0.6635, 0.5526, 0.7667], ["O", 0.5352, 0.4877, 0.6075], ["O", 0.5434, 0.6577, 0.9179], ["O", 0.275, 0.8356, 0.8647], ["O", 0.2582, 0.3491, 0.6016], ["O", 0.7794, 0.8093, 0.7737], ["O", 0.6297, 0.8355, 0.9628], ["O", 0.4978, 0.8266, 0.6468], ["Al", 0.1588, 0.4883, 0.9514], ["O", 0.0908, 0.3424, 0.6349], ["O", 0.8211, 0.8054, 0.9171], ["O", 0.6211, 0.6429, 0.8102], ["O", 0.7548, 0.077, 0.9091], ["O", 0.2839, 0.3997, 0.7726], ["O", 0.1673, 0.6979, 0.9145], ["O", 0.7658, 0.3078, 0.9284], ["O", 0.149, 0.3306, 0.9664], ["O", 0.8386, 0.1408, 0.6087], ["O", 0.7651, 0.5791, 0.8508], ["O", 0.5042, 0.0634, 0.8722], ["P", 0.1873, 0.0035, 0.6176], ["O", 0.7915, 0.6532, 0.6111], ["Al", 0.9452, 0.8572, 0.9433], ["O", 0.0548, 0.3151, 0.7992], ["P", 0.6541, 0.5753, 0.6272], ["O", 0.826, 0.2243, 0.6552], ["O", 0.2181, 0.3162, 0.8801], ["O", 0.0198, 0.4961, 0.9638], ["O", 0.5282, 0.6787, 0.7668], ["O", 0.1751, 0.4157, 0.7038], ["P", 0.2436, 0.3854, 0.6313], ["Al", 0.6406, 0.6316, 0.8446], ["Al", 0.5305, 0.7041, 0.8847], ["O", 0.2171, 0.6562, 0.6875], ["O", 0.6323, 0.2971, 0.7702], ["O", 0.1885, 0.8015, 0.7916], ["O", 0.8044, 0.3621, 0.5994], ["O", 0.6371, 0.2167, 0.8184], ["O", 0.4649, 0.2598, 0.6757], ["O", 0.1675, 0.8618, 0.6079], ["Al", 0.9383, 0.18, 0.6408], ["O", 0.6178, 0.8203, 0.6047], ["O", 0.0301, 0.9018, 0.7864], ["P", 0.6667, 0.3647, 0.9338], ["O", 0.8571, 0.1583, 0.9624], ["P", 0.212, 0.4141, 0.7986], ["P", 0.7172, 0.2722, 0.7913], ["P", 0.1178, 0.3079, 0.9015], ["O", 0.2542, 0.5703, 0.7955], ["O", 0.1612, 0.1207, 0.6944], ["O", 0.2337, 0.5648, 0.8678]]}, "structure_after_r2scan": {"lattice_angstrom": [[9.567, 5.524, 0.0], [-9.567, 5.524, 0.0], [0.0, 0.0, 49.171]], "sites_fractional": [["Ga", 0.9944, 0.4973, 0.5654], ["Ga", 0.1656, 0.8344, 0.5719], ["Ga", 0.0029, 0.0004, 0.5716], ["Ga", 0.1673, 0.3332, 0.5689], ["Ga", 0.3362, 0.672, 0.5688], ["Ga", 0.3323, 0.1659, 0.5693], ["Ga", 0.4974, 0.4964, 0.5702], ["Ga", 0.6636, 0.8342, 0.5695], ["Ga", 0.5016, 0.0003, 0.5693], ["Ga", 0.6658, 0.3256, 0.572], ["Ga", 0.8205, 0.6618, 0.5743], ["Ga", 0.8316, 0.163, 0.5728], ["N", 0.1632, 0.6661, 0.5583], ["N", 0.3331, 0.9968, 0.5572], ["N", 0.1658, 0.1663, 0.5564], ["N", 0.3343, 0.5034, 0.5575], ["N", 0.5009, 0.8362, 0.5552], ["N", 0.501, 0.3311, 0.5577], ["N", 0.6629, 0.6657, 0.558], ["N", 0.8357, 0.9976, 0.5583], ["N", 0.6681, 0.1622, 0.5566], ["N", 0.829, 0.5017, 0.5587], ["N", 0.9924, 0.8256, 0.5594], ["N", 0.9977, 0.332, 0.5578], ["Ga", 0.1672, 0.6683, 0.5176], ["Ga", 0.3339, 0.9996, 0.5178], ["Ga", 0.1662, 0.1657, 0.5174], ["Ga", 0.3342, 0.5007, 0.5177], ["Ga", 0.5011, 0.8348, 0.5167], ["Ga", 0.5003, 0.3327, 0.5181], ["Ga", 0.6668, 0.6669, 0.5182], ["Ga", 0.8341, 1.0, 0.5185], ["Ga", 0.667, 0.1658, 0.5178], ["Ga", 0.8308, 0.5008, 0.518], ["Ga", 0.9979, 0.8318, 0.5191], ["Ga", 0.999, 0.3313, 0.5175], ["N", 0.0, 0.5, 0.5048], ["N", 0.1667, 0.8333, 0.5048], ["N", 0.0, 0.0, 0.5048], ["N", 0.1667, 0.3333, 0.5048], ["N", 0.3333, 0.6667, 0.5048], ["N", 0.3333, 0.1667, 0.5048], ["N", 0.5, 0.5, 0.5048], ["N", 0.6667, 0.8333, 0.5048], ["N", 0.5, 0.0, 0.5048], ["N", 0.6667, 0.3333, 0.5048], ["N", 0.8333, 0.6667, 0.5048], ["N", 0.8333, 0.1667, 0.5048], ["Ga", 0.0, 0.5, 0.465], ["Ga", 0.1667, 0.8333, 0.465], ["Ga", 0.0, 0.0, 0.465], ["Ga", 0.1667, 0.3333, 0.465], ["Ga", 0.3333, 0.6667, 0.465], ["Ga", 0.3333, 0.1667, 0.465], ["Ga", 0.5, 0.5, 0.465], ["Ga", 0.6667, 0.8333, 0.465], ["Ga", 0.5, 0.0, 0.465], ["Ga", 0.6667, 0.3333, 0.465], ["Ga", 0.8333, 0.6667, 0.465], ["Ga", 0.8333, 0.1667, 0.465], ["N", 0.1667, 0.6667, 0.452], ["N", 0.3333, 1.0, 0.452], ["N", 0.1667, 0.1667, 0.452], ["N", 0.3333, 0.5, 0.452], ["N", 0.5, 0.8333, 0.452], ["N", 0.5, 0.3333, 0.452], ["N", 0.6667, 0.6667, 0.452], ["N", 0.8333, 1.0, 0.452], ["N", 0.6667, 0.1667, 0.452], ["N", 0.8333, 0.5, 0.452], ["N", 0.0, 0.8333, 0.452], ["N", 1.0, 0.3333, 0.452], ["Ga", 0.1667, 0.6667, 0.4122], ["Ga", 0.3333, 1.0, 0.4122], ["Ga", 0.1667, 0.1667, 0.4122], ["Ga", 0.3333, 0.5, 0.4122], ["Ga", 0.5, 0.8333, 0.4122], ["Ga", 0.5, 0.3333, 0.4122], ["Ga", 0.6667, 0.6667, 0.4122], ["Ga", 0.8333, 1.0, 0.4122], ["Ga", 0.6667, 0.1667, 0.4122], ["Ga", 0.8333, 0.5, 0.4122], ["Ga", 0.0, 0.8333, 0.4122], ["Ga", 1.0, 0.3333, 0.4122], ["N", 0.0, 0.5, 0.3991], ["N", 0.1667, 0.8333, 0.3991], ["N", 0.0, 0.0, 0.3991], ["N", 0.1667, 0.3333, 0.3991], ["N", 0.3333, 0.6667, 0.3991], ["N", 0.3333, 0.1667, 0.3991], ["N", 0.5, 0.5, 0.3991], ["N", 0.6667, 0.8333, 0.3991], ["N", 0.5, 0.0, 0.3991], ["N", 0.6667, 0.3333, 0.3991], ["N", 0.8333, 0.6667, 0.3991], ["N", 0.8333, 0.1667, 0.3991], ["Ga", 0.0, 0.5, 0.3593], ["Ga", 0.1667, 0.8333, 0.3593], ["Ga", 0.0, 0.0, 0.3593], ["Ga", 0.1667, 0.3333, 0.3593], ["Ga", 0.3333, 0.6667, 0.3593], ["Ga", 0.3333, 0.1667, 0.3593], ["Ga", 0.5, 0.5, 0.3593], ["Ga", 0.6667, 0.8333, 0.3593], ["Ga", 0.5, 0.0, 0.3593], ["Ga", 0.6667, 0.3333, 0.3593], ["Ga", 0.8333, 0.6667, 0.3593], ["Ga", 0.8333, 0.1667, 0.3593], ["N", 0.1667, 0.6667, 0.3463], ["N", 0.3333, 1.0, 0.3463], ["N", 0.1667, 0.1667, 0.3463], ["N", 0.3333, 0.5, 0.3463], ["N", 0.5, 0.8333, 0.3463], ["N", 0.5, 0.3333, 0.3463], ["N", 0.6667, 0.6667, 0.3463], ["N", 0.8333, 1.0, 0.3463], ["N", 0.6667, 0.1667, 0.3463], ["N", 0.8333, 0.5, 0.3463], ["N", 0.0, 0.8333, 0.3463], ["N", 1.0, 0.3333, 0.3463], ["H", 0.3333, 1.0, 0.3256], ["H", 0.1667, 0.1667, 0.3256], ["H", 0.3333, 0.5, 0.3256], ["H", 0.5, 0.8333, 0.3256], ["H", 0.6667, 0.6667, 0.3256], ["H", 0.6667, 0.1667, 0.3256], ["H", 0.8333, 0.5, 0.3256], ["H", 0.0, 0.8333, 0.3256], ["H", 1.0, 0.3333, 0.3256], ["Ga", 0.0, 0.5003, 0.9999], ["Ga", 0.173, 0.8329, 0.9996], ["Ga", 0.0013, 0.9993, 0.0019], ["Ga", 0.1698, 0.336, 0.0032], ["Ga", 0.3318, 0.6667, 0.0009], ["Ga", 0.3333, 0.1647, 0.9994], ["Ga", 0.5081, 0.5053, 0.9988], ["Ga", 0.6652, 0.8348, 0.9987], ["Ga", 0.5089, 0.0076, 0.9976], ["Ga", 0.668, 0.3389, 0.0007], ["Ga", 0.8332, 0.67, 0.999], ["Ga", 0.8394, 0.1699, 0.0009], ["N", 0.1676, 0.6665, 0.0137], ["N", 0.3396, 0.999, 0.0125], ["N", 0.168, 0.1664, 0.0136], ["N", 0.3396, 0.503, 0.0132], ["N", 0.4985, 0.8374, 0.0123], ["N", 0.4988, 0.335, 0.0128], ["N", 0.6705, 0.6719, 0.0135], ["N", 0.8329, 0.9993, 0.0131], ["N", 0.6724, 0.1722, 0.0123], ["N", 0.8354, 0.5053, 0.0127], ["N", 0.0054, 0.834, 0.0122], ["N", 0.0008, 0.3341, 0.0147], ["Ga", 0.1668, 0.6666, 0.0529], ["Ga", 0.3346, 0.9994, 0.0522], ["Ga", 0.1673, 0.1665, 0.0531], ["Ga", 0.3353, 0.501, 0.0529], ["Ga", 0.4998, 0.8345, 0.0522], ["Ga", 0.4993, 0.3339, 0.0524], ["Ga", 0.6672, 0.6675, 0.0525], ["Ga", 0.8324, 0.9993, 0.0527], ["Ga", 0.667, 0.1671, 0.0525], ["Ga", 0.8341, 0.5013, 0.0524], ["Ga", 0.0007, 0.8326, 0.0524], ["Ga", 0.9995, 0.3336, 0.0535], ["N", 0.0, 0.5, 0.0658], ["N", 0.1667, 0.8333, 0.0658], ["N", 0.0, 0.0, 0.0658], ["N", 0.1667, 0.3333, 0.0658], ["N", 0.3333, 0.6667, 0.0658], ["N", 0.3333, 0.1667, 0.0658], ["N", 0.5, 0.5, 0.0658], ["N", 0.6667, 0.8333, 0.0658], ["N", 0.5, 0.0, 0.0658], ["N", 0.6667, 0.3333, 0.0658], ["N", 0.8333, 0.6667, 0.0658], ["N", 0.8333, 0.1667, 0.0658], ["Ga", 0.0, 0.5, 0.1056], ["Ga", 0.1667, 0.8333, 0.1056], ["Ga", 0.0, 0.0, 0.1056], ["Ga", 0.1667, 0.3333, 0.1056], ["Ga", 0.3333, 0.6667, 0.1056], ["Ga", 0.3333, 0.1667, 0.1056], ["Ga", 0.5, 0.5, 0.1056], ["Ga", 0.6667, 0.8333, 0.1056], ["Ga", 0.5, 0.0, 0.1056], ["Ga", 0.6667, 0.3333, 0.1056], ["Ga", 0.8333, 0.6667, 0.1056], ["Ga", 0.8333, 0.1667, 0.1056], ["N", 0.1667, 0.6667, 0.1187], ["N", 0.3333, 1.0, 0.1187], ["N", 0.1667, 0.1667, 0.1187], ["N", 0.3333, 0.5, 0.1187], ["N", 0.5, 0.8333, 0.1187], ["N", 0.5, 0.3333, 0.1187], ["N", 0.6667, 0.6667, 0.1187], ["N", 0.8333, 1.0, 0.1187], ["N", 0.6667, 0.1667, 0.1187], ["N", 0.8333, 0.5, 0.1187], ["N", 0.0, 0.8333, 0.1187], ["N", 1.0, 0.3333, 0.1187], ["Ga", 0.1667, 0.6667, 0.1585], ["Ga", 0.3333, 1.0, 0.1585], ["Ga", 0.1667, 0.1667, 0.1585], ["Ga", 0.3333, 0.5, 0.1585], ["Ga", 0.5, 0.8333, 0.1585], ["Ga", 0.5, 0.3333, 0.1585], ["Ga", 0.6667, 0.6667, 0.1585], ["Ga", 0.8333, 1.0, 0.1585], ["Ga", 0.6667, 0.1667, 0.1585], ["Ga", 0.8333, 0.5, 0.1585], ["Ga", 0.0, 0.8333, 0.1585], ["Ga", 1.0, 0.3333, 0.1585], ["N", 0.0, 0.5, 0.1715], ["N", 0.1667, 0.8333, 0.1715], ["N", 0.0, 0.0, 0.1715], ["N", 0.1667, 0.3333, 0.1715], ["N", 0.3333, 0.6667, 0.1715], ["N", 0.3333, 0.1667, 0.1715], ["N", 0.5, 0.5, 0.1715], ["N", 0.6667, 0.8333, 0.1715], ["N", 0.5, 0.0, 0.1715], ["N", 0.6667, 0.3333, 0.1715], ["N", 0.8333, 0.6667, 0.1715], ["N", 0.8333, 0.1667, 0.1715], ["Ga", 0.0, 0.5, 0.2113], ["Ga", 0.1667, 0.8333, 0.2113], ["Ga", 0.0, 0.0, 0.2113], ["Ga", 0.1667, 0.3333, 0.2113], ["Ga", 0.3333, 0.6667, 0.2113], ["Ga", 0.3333, 0.1667, 0.2113], ["Ga", 0.5, 0.5, 0.2113], ["Ga", 0.6667, 0.8333, 0.2113], ["Ga", 0.5, 0.0, 0.2113], ["Ga", 0.6667, 0.3333, 0.2113], ["Ga", 0.8333, 0.6667, 0.2113], ["Ga", 0.8333, 0.1667, 0.2113], ["N", 0.1667, 0.6667, 0.2243], ["N", 0.3333, 1.0, 0.2243], ["N", 0.1667, 0.1667, 0.2243], ["N", 0.3333, 0.5, 0.2243], ["N", 0.5, 0.8333, 0.2243], ["N", 0.5, 0.3333, 0.2243], ["N", 0.6667, 0.6667, 0.2243], ["N", 0.8333, 1.0, 0.2243], ["N", 0.6667, 0.1667, 0.2243], ["N", 0.8333, 0.5, 0.2243], ["N", 0.0, 0.8333, 0.2243], ["N", 1.0, 0.3333, 0.2243], ["H", 0.3333, 1.0, 0.245], ["H", 0.1667, 0.1667, 0.245], ["H", 0.3333, 0.5, 0.245], ["H", 0.5, 0.8333, 0.245], ["H", 0.6667, 0.6667, 0.245], ["H", 0.6667, 0.1667, 0.245], ["H", 0.8333, 0.5, 0.245], ["H", 0.0, 0.8333, 0.245], ["H", 1.0, 0.3333, 0.245], ["O", 0.1719, 0.7909, 0.9627], ["O", 0.92, 0.1445, 0.7035], ["O", 0.6817, 0.7831, 0.8688], ["O", 0.4451, 0.806, 0.8891], ["O", 0.5317, 0.9954, 0.6096], ["Al", 0.8464, 0.8611, 0.8829], ["O", 0.6581, 0.3793, 0.9649], ["O", 0.2519, 0.3012, 0.651], ["O", 0.2385, 0.3885, 0.8229], ["Al", 0.2492, 0.1698, 0.6707], ["O", 0.5799, 0.6317, 0.6482], ["O", 0.4629, 0.5783, 0.8577], ["O", 0.5339, 0.1821, 0.6483], ["P", 0.5606, 0.3034, 0.6658], ["O", 0.9487, 0.2722, 0.7464], ["O", 0.8756, 0.8968, 0.7005], ["Al", 0.5923, 0.0915, 0.8472], ["O", 0.5371, 0.5552, 0.9623], ["O", 0.8614, 0.6346, 0.7755], ["O", 0.6396, 0.1668, 0.7205], ["O", 0.9049, 0.0386, 0.8774], ["O", 0.1622, 0.4436, 0.9172], ["O", 0.3281, 0.9366, 0.9249], ["Al", 0.0174, 0.1693, 0.9523], ["O", 0.7587, 0.1387, 0.8598], ["P", 0.9943, 0.7439, 0.7887], ["O", 0.7734, 0.8444, 0.82], ["Al", 0.4179, 0.0951, 0.9424], ["O", 0.5145, 0.2492, 0.9238], ["O", 0.2938, 0.5326, 0.6368], ["O", 0.8756, 0.0306, 0.7825], ["O", 0.6839, 0.3614, 0.6861], ["O", 0.7946, 0.4016, 0.7954], ["P", 0.9099, 0.681, 0.8489], ["O", 0.714, 0.1495, 0.7866], ["O", 0.3619, 0.5809, 0.692], ["O", 0.622, 0.4364, 0.6462], ["O", 0.0492, 0.0089, 0.6081], ["O", 0.9936, 0.0074, 0.9633], ["Al", 0.7201, 0.4607, 0.7675], ["O", 0.3136, 0.1347, 0.6058], ["O", 0.5535, 0.0683, 0.9593], ["O", 0.3138, 0.122, 0.9642], ["O", 0.072, 0.1856, 0.9187], ["O", 0.9644, 0.6033, 0.8659], ["P", 0.4095, 0.8917, 0.8691], ["O", 0.3556, 0.7464, 0.6031], ["Al", 0.6833, 0.6352, 0.9356], ["Al", 0.8833, 0.1908, 0.7784], ["Al", 0.4288, 0.6391, 0.6594], ["O", 0.9889, 0.7125, 0.821], ["O", 0.7598, 0.4304, 0.7337], ["Al", 0.1353, 0.6543, 0.8782], ["O", 0.9491, 0.0591, 0.6588], ["O", 0.1993, 0.0237, 0.6489], ["P", 0.5826, 0.6351, 0.7758], ["O", 0.9648, 0.2806, 0.8878], ["Al", 0.2806, 0.47, 0.8543], ["O", 0.7025, 0.4997, 0.9206], ["Al", 0.4882, 0.6781, 0.9501], ["P", 0.7283, 0.3136, 0.714], ["P", 0.4955, 0.8409, 0.6176], ["Al", 0.666, 0.169, 0.6282], ["P", 0.9706, 0.2881, 0.7161], ["O", 0.3201, 0.6295, 0.9622], ["O", 0.9524, 0.8202, 0.8633], ["Al", 0.2912, 0.5729, 0.7629], ["O", 0.4859, 0.9059, 0.8415], ["P", 0.1813, 0.8186, 0.9318], ["O", 0.8288, 0.7062, 0.9621], ["Al", 0.7168, 0.1344, 0.9404], ["P", 0.9639, 0.0355, 0.6894], ["P", 0.8343, 0.8862, 0.7919], ["P", 0.8375, 0.1256, 0.8835], ["P", 0.2206, 0.5624, 0.7028], ["O", 0.8846, 0.3511, 0.7039], ["O", 0.0784, 0.8686, 0.9248], ["O", 0.2397, 0.6093, 0.7324], ["O", 0.6, 0.5244, 0.7618], ["O", 0.498, 0.476, 0.6073], ["O", 0.5378, 0.6515, 0.9178], ["O", 0.2522, 0.8274, 0.8671], ["O", 0.1873, 0.3305, 0.6048], ["O", 0.7229, 0.7827, 0.771], ["O", 0.625, 0.8335, 0.9627], ["O", 0.48, 0.8128, 0.6478], ["Al", 0.1547, 0.4877, 0.9509], ["O", 0.0463, 0.3363, 0.6431], ["O", 0.8152, 0.8034, 0.9171], ["O", 0.5571, 0.6085, 0.8061], ["O", 0.7513, 0.0724, 0.9097], ["O", 0.2294, 0.3902, 0.7708], ["O", 0.1463, 0.6872, 0.9153], ["O", 0.758, 0.302, 0.9281], ["O", 0.1469, 0.3299, 0.9658], ["O", 0.8277, 0.1383, 0.6086], ["O", 0.7521, 0.6019, 0.8441], ["O", 0.4834, 0.049, 0.8769], ["P", 0.1823, 0.0088, 0.6185], ["O", 0.7559, 0.6317, 0.6123], ["Al", 0.9397, 0.8564, 0.943], ["O", 0.0111, 0.3053, 0.8006], ["P", 0.6166, 0.5506, 0.6281], ["O", 0.7536, 0.1615, 0.656], ["O", 0.2135, 0.3255, 0.8786], ["O", 0.0138, 0.4892, 0.9641], ["O", 0.4726, 0.6596, 0.7627], ["O", 0.1236, 0.3867, 0.7071], ["P", 0.1935, 0.3761, 0.6346], ["Al", 0.6391, 0.6764, 0.8381], ["Al", 0.5194, 0.6997, 0.8849], ["O", 0.1517, 0.6115, 0.6843], ["O", 0.5737, 0.2743, 0.7748], ["O", 0.1309, 0.7824, 0.778], ["O", 0.7037, 0.3057, 0.6058], ["O", 0.5967, 0.205, 0.8233], ["O", 0.4276, 0.2706, 0.6806], ["O", 0.1722, 0.8703, 0.6088], ["Al", 0.8958, 0.1657, 0.6423], ["O", 0.6129, 0.8191, 0.6059], ["O", 0.9714, 0.8793, 0.7891], ["P", 0.6598, 0.3594, 0.9339], ["O", 0.8548, 0.1576, 0.9623], ["P", 0.1677, 0.4073, 0.798], ["P", 0.6658, 0.254, 0.7951], ["P", 0.1122, 0.3122, 0.9002], ["O", 0.2051, 0.5624, 0.7944], ["O", 0.123, 0.1094, 0.6956], ["O", 0.1957, 0.5521, 0.8659]]}, "definitions": "The barrier for holes is the channel's valence edge less the insulator's, and that for electrons is the insulator's conduction edge less the channel's. By our own rule, the glass's valence edge passes over one filled level for every 20 anions, which in oxides usually puts it 0.2 to 0.7 eV under the highest, and with nitrogen can put it further. Its conduction edge passes over up to as many empty levels that are spread over fewer than ten atoms.", "run_times": ["r²SCAN and HSE06 on the channel's crystal (4 atoms): 11 s on 16 vCPUs (Intel Xeon).", "melt, quench and vibrations of the glass with PET-MAD, 6 runs (114 atoms): 1,860 to 2,666 s each on 4 vCPUs (AMD EPYC, Intel Xeon).", "r²SCAN relaxation of the glass in the DFT code, 6 runs (114 atoms): 264 to 468 s each on 16 vCPUs (AMD EPYC, Intel Xeon).", "levels of the glass in the DFT code, once with HSE06 and twice with dielectric-dependent PBE0, 6 runs (114 atoms): 201 to 422 s each on 16 vCPUs (AMD EPYC).", "melt and quench of the insulator on the channel with PET-MAD, 10 runs (297 atoms): 1,258 to 1,915 s each on 16 vCPUs (AMD EPYC).", "r²SCAN relaxation of the stack in the DFT code, 10 runs (387 atoms): 338 to 1,121 s each on 16 vCPUs (AMD EPYC, Intel Xeon)."]}